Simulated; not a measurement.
{"formula": "TaVSb4", "space_group": "Cm", "property": "Mössbauer parameters", "of": {"nucleus": "121Sb"}, "method": {"name": "r²SCAN", "program": "dft", "known_error": "In our tests its isomer shifts missed 16 measured ones by 0.5 mm/s on average, and its quadrupole couplings missed 83 measured ones of various elements, three of them Sb's, by 10% in the median."}, "notes": ["The parameters are for atoms at rest. Velocities are for the γ ray of 37.13 keV. The coupling is eQVzz, for the ground level's tabulated quadrupole moment Q of −543 mb (Stone, IAEA, INDC(NDS)-0833, 2021). A site's number counts its element's sites in the structure's order.", "The hyperfine field rests on the calculated magnetic order, leaves out its orbital and dipolar parts, and isn't given as a value. At Sb in Pd₂MnSb it was 15% too large (Phys. Rev. C 13, OSTI 7362589).", "The isomer shift is against InSb, from the density at the nucleus by a straight line that is fitted to the measured shifts of 16 sites. In our tests that line put InSb itself at +0.47 mm/s, and not at zero. How well it ranks similar crystals hasn't been tested.", "Spin–orbit coupling is left out, which can move the gradients at and beside Ta and Sb. In our tests it moved some heavy elements' by next to nothing, and Bi's in Bi₂Se₃ by over half.", "The gradients are those of the magnetic state, whose order, uneven filling of the orbitals or slight distortion can give a site a gradient or an asymmetry that the structure's symmetry forbids.", "Where the asymmetry is near 1, the signs and Vzz's axis say little."], "caution": "The crystal's structure or ground state is in some doubt; see the notes after the results.", "structure": {"cell": {"a": 10.162, "b": 3.648, "c": 8.219, "beta": 120.67}, "sites": [["Ta", "2a", 0, 0, 0], ["V", "2a", 0.3004, 0, 0.3782], ["Sb", "2a", 0.2957, 0, 0.7192], ["Sb", "2a", 0.5585, 0, 0.3037], ["Sb", "2a", 0.7487, 0, 0.0854], ["Sb", "2a", 0.993, 0, 0.6416]], "relaxed_in": "r²SCAN", "starting_structure": "a calculated one from the Open Quantum Materials Database"}, "values": {"sites": {"Sb1": {"isomer_shift_mm_per_s": -0.08, "quadrupole_coupling_mm_per_s": 8.0, "Vzz_1e21_V_per_m2": -18.2, "asymmetry": 0.96, "Vzz_axis": "at 72° to its shortest bond (to Sb)", "contact_hyperfine_field_T": null}, "Sb2": {"isomer_shift_mm_per_s": -0.08, "quadrupole_coupling_mm_per_s": 4.42, "Vzz_1e21_V_per_m2": -10.1, "asymmetry": 0.04, "Vzz_axis": "along c", "contact_hyperfine_field_T": null}, "Sb3": {"isomer_shift_mm_per_s": 0.43, "quadrupole_coupling_mm_per_s": 2.74, "Vzz_1e21_V_per_m2": -6.26, "asymmetry": 0.39, "Vzz_axis": "at 58° to its shortest bond (to V)", "contact_hyperfine_field_T": null}, "Sb4": {"isomer_shift_mm_per_s": -0.26, "quadrupole_coupling_mm_per_s": 9.27, "Vzz_1e21_V_per_m2": -21.1, "asymmetry": 0.75, "Vzz_axis": "at 46° to its shortest bond (to V)", "contact_hyperfine_field_T": null}}, "mean_isomer_shift_mm_per_s": 0.0}, "ground_state": {"method": "r²SCAN", "program": "dft", "energy_above_hull_meV_per_atom": 52, "magnetic_order": "antiferromagnetic", "kind_of_order_is_decided_in_this_method": false}, "notes_on_the_results": {"notes": ["At Sb1 the calculation gives a contact hyperfine field of size 5.8 T.", "At Sb2 the calculation gives a contact hyperfine field of size 4.5 T.", "At Sb3 the calculation gives a contact hyperfine field of size 0.9 T.", "At Sb4 the calculation gives a contact hyperfine field of size 0.7 T.", "By Löwdin's projections, Sb1's valence shell holds 1.62 s and 3.34 p electrons, of which the p orbital along the axis of Vzz holds 1.25 electrons, and the two across it 1.05 each on average; Sb2's valence shell holds 1.67 s and 3.45 p electrons, of which the p orbital along the axis of Vzz holds 1.21 electrons, and the two across it 1.12 each on average; Sb4's valence shell holds 1.65 s and 3.36 p electrons, of which the p orbital along the axis of Vzz holds 1.27 electrons, and the two across it 1.04 each on average. These counts move charge from anions to cations, so they compare only between sites with like neighbours, and to about 0.03 electron. In our tests such counts followed large changes of a gradient, but not always those of about 10%. In a few test crystals an s electron was worth about −19 mm/s of shift, and a p electron +1.", "The remaining notes are on the crystal's structure and ground state.", "The magnetic order is undecided, since the lowest states are too close to rank with confidence. Only some starts reach its moments, and DFT often gives such a metal moments that the real one lacks, so this one's may not be real."]}, "run_times": {"this_property": ["r²SCAN single point with electric field gradients, 2 runs (12 atoms, spin-polarised): 2.7 min (360 k-points) and 5.3 min (768 k-points) on 16 vCPUs (AMD EPYC).", "r²SCAN single point (12 atoms, 432 k-points, spin-polarised): 4.3 min on 16 vCPUs (AMD EPYC).", "Together these used 3.3 vCPU-hours."]}}